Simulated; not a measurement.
{"formula": "Mg4Zn3Sb2O12", "space_group": "C2/c", "property": "electric field gradients and quadrupole couplings", "method": {"name": "r²SCAN", "program": "dft", "known_error": "In our tests on 74 crystals, 83 quadrupole couplings of various elements lay typically 10% from the measured ones, and within 25% four times in five, though small ones can be far off."}, "notes": ["The gradients are for atoms at rest. Vzz is the tensor's principal value of largest size. A coupling is the size of eQVzz/h, for the isotope's tabulated quadrupole moment Q (Stone, IAEA, INDC(NDS)-0833, 2021). A site's number counts its element's sites in the structure's order.", "Spin–orbit coupling is left out, which can move the gradients at and beside Sb. In our tests it moved some heavy elements' by next to nothing, and Bi's in Bi₂Se₃ by over half.", "The remaining notes are on the crystal's structure and ground state.", "The gap of an oxide of Zn, Cd, In or tetravalent Sn in r²SCAN is often half the real one."], "caution": "Some of these results are doubtful; see the notes after them.", "structure": {"cell": {"a": 8.561, "b": 8.569, "c": 13.384, "beta": 107.31}, "sites": [["Mg", "4a", 0, 0, 0], ["Mg", "4c", 0.25, 0.25, 0], ["Mg", "8f", 0.0786, 0.2415, 0.1621], ["Zn", "4e", 0, 0.8594, 0.25], ["Zn", "8f", 0.156, 0.3564, 0.5749], ["Sb", "8f", 0.1729, 0.4947, 0.3361], ["O", "8f", 0.0181, 0.2341, 0.0074], ["O", "8f", 0.0737, 0.4924, 0.1757], ["O", "8f", 0.0989, -0.0011, 0.6676], ["O", "8f", 0.1567, 0.2654, 0.3268], ["O", "8f", 0.1766, 0.2751, 0.8364], ["O", "8f", 0.2471, 0.4984, 0.9898]], "relaxed_in": "r²SCAN", "starting_structure": "a guess, made by putting other elements into another crystal's structure, and relaxing or resizing it with learned potentials"}, "values": {"sites": {"Mg1": {"Vzz_1e21_V_per_m2": -2.61, "asymmetry": 0.31, "isotope": "25Mg", "quadrupole_coupling_size_MHz": 12.5, "highest_NQR_line_MHz": 3.7}, "Mg2": {"Vzz_1e21_V_per_m2": -2.16, "asymmetry": 0.47, "isotope": "25Mg", "quadrupole_coupling_size_MHz": 10.4, "highest_NQR_line_MHz": 2.99}, "Mg3": {"Vzz_1e21_V_per_m2": -1.32, "asymmetry": 0.85, "isotope": "25Mg", "quadrupole_coupling_size_MHz": 6.37, "highest_NQR_line_MHz": 1.73}, "Zn1": {"Vzz_1e21_V_per_m2": 2.0, "asymmetry": 0.1, "isotope": "67Zn", "quadrupole_coupling_size_MHz": 5.89, "highest_NQR_line_MHz": 1.76}, "Zn2": {"Vzz_1e21_V_per_m2": -6.66, "asymmetry": 0.88, "isotope": "67Zn", "quadrupole_coupling_size_MHz": 19.7, "highest_NQR_line_MHz": 5.3}, "Sb": {"Vzz_1e21_V_per_m2": -6.9, "asymmetry": 0.32, "Vzz_axis": "towards a neighbouring O", "isotope": "121Sb", "quadrupole_coupling_size_MHz": 90.6, "highest_NQR_line_MHz": 26.7}, "O1": {"Vzz_1e21_V_per_m2": 5.61, "asymmetry": 0.04, "isotope": "17O", "quadrupole_coupling_size_MHz": 3.47, "highest_NQR_line_MHz": 1.04}, "O2": {"Vzz_1e21_V_per_m2": -7.14, "asymmetry": 0.44, "isotope": "17O", "quadrupole_coupling_size_MHz": 4.42, "highest_NQR_line_MHz": 1.28}, "O3": {"Vzz_1e21_V_per_m2": 8.51, "asymmetry": 0.54, "isotope": "17O", "quadrupole_coupling_size_MHz": 5.27, "highest_NQR_line_MHz": 1.5}, "O4": {"Vzz_1e21_V_per_m2": 8.43, "asymmetry": 0.6, "isotope": "17O", "quadrupole_coupling_size_MHz": 5.22, "highest_NQR_line_MHz": 1.47}, "O5": {"Vzz_1e21_V_per_m2": 8.98, "asymmetry": 0.55, "isotope": "17O", "quadrupole_coupling_size_MHz": 5.56, "highest_NQR_line_MHz": 1.59}, "O6": {"Vzz_1e21_V_per_m2": 8.8, "asymmetry": 0.53, "isotope": "17O", "quadrupole_coupling_size_MHz": 5.45, "highest_NQR_line_MHz": 1.56}}}, "ground_state": {"method": "r²SCAN", "program": "dft", "energy_above_hull_meV_per_atom": 2, "magnetic_order": "none"}, "notes_on_the_results": {"notes": ["By Löwdin's projections, Sb's p orbital along the axis of Vzz holds 0.62 electrons, and the two across it 0.61 each on average. These counts move charge from anions to cations, so they compare only between sites with like neighbours, and to about 0.03 electron. In our tests an imbalance of under 0.2 electron followed the gradient poorly.", "Where the asymmetry is near 1, Vzz's sign and axis say little."]}, "run_times": {"this_property": ["r²SCAN single point with electric field gradients (42 atoms, 96 k-points): 20 s on 16 vCPUs (AMD EPYC).", "r²SCAN single point (42 atoms, 96 k-points): 34 s on 16 vCPUs (AMD EPYC).", "Together these used 14 vCPU-minutes."]}}